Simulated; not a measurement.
{"formula": "BaIrSi2", "space_group": "R-3m", "property": "Bader charges", "method": {"name": "r²SCAN, with Bader's analysis of the density", "program": "our DFT code", "known_error": "In our tests on over 100 crystals, our DFT code's and VASP's mean charges of an element differed by 0.01 e in the median, and by about 0.3 e at most, in perchlorates, where our DFT code's match a calculation with all the electrons."}, "notes": ["A Bader charge is not an oxidation state: in a salt it's usually smaller, and in an alloy it also counts how the atoms share the space.", "Our own script averages the atoms' charges, and gives any maximum of the density on a bond between two like atoms of a non-metal or metalloid to those atoms.", "Electrons between the atoms, as in an electride, count as an atom's unless the density has a maximum there.", "The values leave out spin–orbit coupling."], "structure": {"cell": {"a": 4.1, "c": 17.939}, "sites": [["Ba", "3a", 0, 0, 0], ["Ir", "3b", 0, 0, 0.5], ["Si", "6c", 0, 0, 0.2022]], "relaxed_in": "r²SCAN", "starting_structure": "a calculated one from the Alexandria database"}, "values": {"mean_charges_e": {"Ba": 1.18, "Ir": -1.95, "Si": 0.39}, "mean_basin_volumes_Å3": {"Ba": 27.1, "Ir": 26.8, "Si": 16.6}}, "ground_state": {"method": "r²SCAN", "program": "our DFT code", "energy_above_hull_meV_per_atom": 71, "magnetic_order": "none"}, "notes_on_the_results": {"notes": ["The remaining notes are on the crystal's structure and ground state.", "Another structure of this formula, one from OQMD in space group C222_1, lies 45 meV per atom below the crystal."]}, "run_times": {"this_property": ["Our DFT code, r²SCAN single point with Bader charges (4 atoms, 2,560 k-points): 17 s on 4 vCPUs (Intel Xeon)."]}}